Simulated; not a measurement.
{"formula": "Ca2AlTiSi2O9F", "space_group": "P1", "property": "refractive index and optical absorption", "method": {"name": "r²SCAN by independent particles, moved to HSE06's gap, without excitons, local fields, phonons or spin–orbit coupling", "program": "dft", "known_error": "In our tests on 54 crystals with direct gaps over 1.2 eV, it missed the refractive index measured below the gap by 3% on average, while Abbe numbers were about a quarter too high, and absorption near the edge was often only half the measured."}, "notes": ["The onsets share the error of HSE06's gap. In our tests on 35 oxides of early transition metals to which it gave over 4 eV, HSE06's gap was always wider than the measured one, mostly an edge of absorption, by 1.0 eV on average.", "The remaining notes are on the crystal's structure and ground state.", "In a wide-gap oxide of Ti, V, Nb, Ta, Mo or W, the gap in r²SCAN is typically 0 to 15% below the measured edge of absorption, by our tests."], "caution": "The crystal's structure or ground state is in some doubt; see the notes after the results.", "structure": {"cell": {"a": 5.358, "b": 5.423, "c": 7.043, "alpha": 104.78, "beta": 104.12, "gamma": 105.8}, "sites": [["Ca", "1a", 0, 0, 0], ["Ca", "1a", 0.3387, 0.6746, 0.5297], ["Al", "1a", 0.6697, 0.3357, 0.7703], ["Ti", "1a", 0.6754, 0.3291, 0.2452], ["Si", "1a", 0.3473, 0.6474, 0.0104], ["Si", "1a", 0.9886, 0.0255, 0.5226], ["O", "1a", 0.0405, 0.5762, 0.8498], ["O", "1a", 0.2966, 0.0979, 0.6802], ["O", "1a", 0.3574, 0.4466, 0.1506], ["O", "1a", 0.4187, 0.9559, 0.1724], ["O", "1a", 0.5619, 0.6423, 0.8804], ["O", "1a", 0.7423, 0.2687, 0.0132], ["O", "1a", 0.772, 0.0322, 0.6495], ["O", "1a", 0.9148, 0.7136, 0.3686], ["O", "1a", 0.983, 0.2259, 0.3832], ["F", "1a", 0.5948, 0.4032, 0.5255]], "relaxed_in": "r²SCAN", "starting_structure": "a calculated one from the Materials Project"}, "values": {"refractive_index_at_long_wavelengths": 1.76, "electronic_permittivity": 3.11, "refractive_index_at_589_nm": 1.79, "refractive_index_at_589_nm_by_polarisation": {"at 19° from a": 1.77, "at 25° from c": 1.79, "at 33° from b": 1.81}, "birefringence_at_long_wavelengths": 0.036, "birefringence_at_589_nm": 0.04, "abbe_number": 45, "onset_of_direct_absorption_at_1_per_μm_eV": 5.3, "onset_above_band_gap_eV": 0.06, "onset_of_direct_absorption_at_10_per_μm_eV": 5.59, "direct_absorption_at_589_nm_per_μm": 0, "efficiency_of_an_ideal_solar_cell_0.5_μm_thick_by_direct_absorption_percent": 0.0}, "ground_state": {"method": "r²SCAN", "program": "dft", "energy_above_hull_meV_per_atom": 0, "magnetic_order": "none"}, "notes_on_the_results": {"notes": ["Every transition is moved up by 1.38 eV, which makes the least direct gap 5.28 eV, as in HSE06. The band gap in HSE06 is 5.24 eV, and without phonons nothing is absorbed between the two.", "The transition across r²SCAN's least direct gap, at Γ, is forbidden or nearly so: its Kane energy 2|p|²/m is under 0.01 eV. No transition at that point up to 3.0 eV higher has a mean Kane energy of 1 eV.", "Some polarisation reaches 1 per μm at 5.28 eV, and at 5.65 eV all of them do, a spread of 0.37 eV. The first polarisation lies at 49° from b and the last at 27° from c, 78° apart.", "Up to 12 eV, the mean ε₂, smoothed, has peaks of 2.0 at 6.3 eV and 3.7 at 10.8 eV.", "The remaining notes are on the crystal's structure and ground state.", "Learned potentials relaxed some other structures of this formula and put them higher, and DFT didn't calculate them, so one may still be lower."]}, "run_times": {"this_property": ["HSE06 single point with band energies (16 atoms, 36 k-points, bands at 8 k-points): 23 s on 16 vCPUs (AMD EPYC).", "r²SCAN single point with independent-particle optics, 2 runs (16 atoms, 100 k-points): 53 s (1 k-point for the optics, 41 empty bands) and 8.0 min (58 empty bands) on 4 vCPUs (AMD EPYC).", "Together these used 42 vCPU-minutes."]}}